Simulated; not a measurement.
{"formula": "C14H17NO3", "space_group": "P-1", "property": "refractive index and optical absorption", "method": {"name": "r²SCAN+rVV10 by independent particles, moved to HSE06's gap, without excitons, local fields, phonons or spin–orbit coupling", "program": "dft", "known_error": "In our tests on three crystals of molecules or rare-gas atoms the refractive index was 6 to 9% too high, partly because their relaxed cells are denser than the measured ones."}, "notes": ["Local fields, which are strong in a molecule or a molecular ion, would lower the index most along its bonds, and can halve the birefringence, though they hardly changed a carbonate's.", "The onsets rest on HSE06's gap, which is too narrow in such crystals, and leave out excitons, which lower a real edge and so take back much of that error, or reverse it. In our two tests, that gap lay 0.3 and 0.4 eV above the measured edge of absorption.", "Coordinates of k are in the reciprocal axes of the conventional cell.", "The remaining notes are on the crystal's structure and ground state.", "In a crystal of molecules, the gap in r²SCAN+rVV10 was typically 35 to 45% narrower than by G₀W₀ in our tests."], "structure": {"cell": {"a": 5.222, "b": 8.906, "c": 13.52, "alpha": 75.07, "beta": 81.93, "gamma": 82.29}, "sites": [["C", "2i", 0.0294, 0.2721, 0.4346], ["C", "2i", 0.1038, 0.9498, 0.7347], ["C", "2i", 0.1485, 0.1678, 0.9401], ["C", "2i", 0.1451, 0.7932, 0.7838], ["C", "2i", 0.1916, 0.6228, 0.5373], ["C", "2i", 0.2206, 0.324, 0.3611], ["C", "2i", 0.2365, 0.4421, 0.85], ["C", "2i", 0.2893, 0.0201, 0.6586], ["C", "2i", 0.3563, 0.2805, 0.9045], ["C", "2i", 0.3693, 0.7027, 0.7554], ["C", "2i", 0.4362, 0.7839, 0.1704], ["C", "2i", 0.4446, 0.2296, 0.3248], ["C", "2i", 0.4705, 0.2977, 0.9993], ["C", "2i", 0.4881, 0.0687, 0.3697], ["H", "2i", -0.0099, 0.2098, 0.9908], ["H", "2i", 0.0736, -0.0178, 0.244], ["H", "2i", 0.0249, 0.1503, 0.4749], ["H", "2i", 0.0036, 0.7391, 0.8439], ["H", "2i", 0.0681, 0.148, 0.8751], ["H", "2i", 0.2028, 0.4489, 0.327], ["H", "2i", 0.2364, 0.0555, 0.9823], ["H", "2i", 0.2602, 0.1436, 0.6218], ["H", "2i", 0.2681, 0.7171, 0.1929], ["H", "2i", 0.3218, 0.3519, 0.0483], ["H", "2i", 0.3458, 0.0126, 0.429], ["H", "2i", 0.3671, 0.9037, 0.1329], ["H", "2i", 0.3665, 0.6313, 0.0218], ["H", "2i", 0.3952, 0.4952, 0.1848], ["H", "2i", 0.4607, 0.8174, 0.9554], ["H", "2i", 0.5079, 0.6178, 0.4449], ["H", "2i", 0.5184, 0.787, 0.2397], ["O", "2i", 0.0014, 0.4758, 0.8464], ["O", "2i", 0.2322, 0.4838, 0.583], ["O", "2i", 0.3497, 0.6921, 0.4585], ["N", "2i", 0.4161, 0.5455, 0.8074]], "relaxed_in": "r²SCAN+rVV10", "starting_structure": "a measured one from the Crystallography Open Database"}, "values": {"refractive_index_at_long_wavelengths": 1.79, "electronic_permittivity": 3.19, "refractive_index_at_589_nm": 1.87, "refractive_index_at_589_nm_by_polarisation": {"at 31° from c": 1.54, "at 30° from b": 1.87, "at 36° from a": 2.15}, "birefringence_at_long_wavelengths": 0.463, "birefringence_at_589_nm": 0.605, "abbe_number": 10, "onset_of_direct_absorption_at_1_per_μm_eV": 3.41, "onset_above_band_gap_eV": 0.14, "onset_of_direct_absorption_at_10_per_μm_eV": 3.42, "direct_absorption_at_589_nm_per_μm": 0, "efficiency_of_an_ideal_solar_cell_0.5_μm_thick_by_direct_absorption_percent": 1.6}, "ground_state": {"method": "r²SCAN+rVV10", "program": "dft", "energy_above_hull_meV_per_atom": 138, "magnetic_order": "none"}, "notes_on_the_results": {"notes": ["Every transition is moved up by 0.71 eV, which makes the least direct gap 3.41 eV, as in HSE06. The band gap in HSE06 is 3.27 eV, and without phonons nothing is absorbed between the two.", "The transition across r²SCAN+rVV10's least direct gap, at a point near k = (0.45, 0.05, 0.54), is allowed: its Kane energy 2|p|²/m is 1.16 eV, as a mean over polarisations.", "Some polarisation reaches 1 per μm at 3.41 eV, and at 3.59 eV all of them do, a spread of 0.18 eV. The first polarisation lies at 38° from a and the last at 47° from b, 85° apart.", "Up to 10 eV, the mean ε₂, smoothed by 0.1 eV, has 6 peaks, of which the lowest in energy and the most prominent are 4.6 at 3.6 eV, 2.5 at 5.0 eV, 1.5 at 6.3 eV and 1.5 at 6.9 eV.", "The remaining notes are on the crystal's structure and ground state.", "Its volume ends 7% smaller than in the measured structure from which it began. The calculation leaves out thermal and zero-point expansion."]}, "run_times": {"this_property": ["HSE06 single point with band energies (70 atoms, 20 k-points, bands at 7 k-points): 48 s on 32 vCPUs (Intel Xeon).", "r²SCAN+rVV10 single point with independent-particle optics (70 atoms, 30 k-points, 251 bands, k·p interpolation between the k-points): 69 s on 16 vCPUs (Intel Xeon).", "r²SCAN+rVV10 single point with independent-particle optics (70 atoms, 30 k-points, 1 k-point for the optics, 94 empty bands): 35 s on 16 vCPUs (Intel Xeon).", "Together these used 53 vCPU-minutes."]}}